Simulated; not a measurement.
{"formula": "Mg2CdZnSe4", "space_group": "I-42m", "property": "shifts of the vibrations at Γ with pressure", "method": {"name": "harmonic modes at Γ, from force constants by displacements in r²SCAN+rVV10, in cells with 2% less and more volume, with the shape and atoms relaxed", "program": "The DFT code, with our own scripts for the modes and their slopes", "known_error": "In our tests on 14 insulators without moments, half of 62 measured slopes, all under 10 cm⁻¹ per GPa, were met within 0.4, and nine in ten within 1.1."}, "notes": ["A Grüneisen parameter is −d ln ν/d ln V, and a slope is that times the frequency over the bulk modulus, both at zero pressure and 0 K.", "In our tests, two codes' Grüneisen parameters differed by up to 0.15 for lines above 170 cm⁻¹, and mostly by up to 0.4 for those from 90 to 150, and none under 90 was compared. For a line near 90 cm⁻¹ that pressure softens fast, they were −5.9 and −4.4.", "Polar modes are taken at their transverse frequencies.", "The remaining notes are on the crystal's structure and ground state.", "The gap in r²SCAN+rVV10 is typically 20 to 30% too narrow, by our tests."], "values": {"highest_mode_slope_cm-1_per_GPa": 6.8, "highest_mode_gruneisen_parameter": 1.27, "least_gruneisen_parameter_of_modes_from_50_cm-1": -2.0, "modes": [{"frequency_cm-1": 63, "symmetry": "E", "allowed_in": "Raman and infrared", "gruneisen_parameter": -2.0, "slope_cm-1_per_GPa": -2.3, "kinetic_energy_and_motion": "Se 53%, Cd 31%"}, {"frequency_cm-1": 63, "symmetry": "B2", "allowed_in": "Raman and infrared", "gruneisen_parameter": -0.8, "slope_cm-1_per_GPa": -0.9, "kinetic_energy_and_motion": "Cd 46%, Zn 27%, Se 27%"}, {"frequency_cm-1": 93, "symmetry": "E", "allowed_in": "Raman and infrared", "gruneisen_parameter": -0.8, "slope_cm-1_per_GPa": -1.3, "kinetic_energy_and_motion": "Se 49%, Zn 33%"}, {"frequency_cm-1": 100, "symmetry": "B1", "allowed_in": "Raman", "gruneisen_parameter": -0.9, "slope_cm-1_per_GPa": -1.7, "kinetic_energy_and_motion": "Se 71%, Mg 29%"}, {"frequency_cm-1": 165, "symmetry": "A2", "allowed_in": "neither Raman nor infrared", "gruneisen_parameter": 1.2, "slope_cm-1_per_GPa": 3.7, "kinetic_energy_and_motion": "Se 100%"}, {"frequency_cm-1": 169, "symmetry": "A1", "allowed_in": "Raman", "gruneisen_parameter": 1.2, "slope_cm-1_per_GPa": 3.8, "kinetic_energy_and_motion": "Se 100%"}, {"frequency_cm-1": 170, "symmetry": "E", "allowed_in": "Raman and infrared", "gruneisen_parameter": 1.51, "slope_cm-1_per_GPa": 4.6, "kinetic_energy_and_motion": "Se 56%, Cd 38%"}, {"frequency_cm-1": 174, "symmetry": "B2", "allowed_in": "Raman and infrared", "gruneisen_parameter": 1.27, "slope_cm-1_per_GPa": 4.0, "kinetic_energy_and_motion": "Se 50%, Cd 32%, Zn 17%"}, {"frequency_cm-1": 182, "symmetry": "A1", "allowed_in": "Raman", "gruneisen_parameter": 1.3, "slope_cm-1_per_GPa": 4.3, "kinetic_energy_and_motion": "Se 100%"}, {"frequency_cm-1": 196, "symmetry": "E", "allowed_in": "Raman and infrared", "gruneisen_parameter": 1.85, "slope_cm-1_per_GPa": 6.6, "kinetic_energy_and_motion": "Zn 49%, Se 49%; stretches Zn–Se"}, {"frequency_cm-1": 211, "symmetry": "B2", "allowed_in": "Raman and infrared", "gruneisen_parameter": 1.85, "slope_cm-1_per_GPa": 7.0, "kinetic_energy_and_motion": "Se 56%, Zn 43%; stretches Zn–Se"}, {"frequency_cm-1": 277, "symmetry": "B1", "allowed_in": "Raman", "gruneisen_parameter": 1.92, "slope_cm-1_per_GPa": 9.6, "kinetic_energy_and_motion": "Mg 71%, Se 29%; stretches Mg–Se"}, {"frequency_cm-1": 283, "symmetry": "E", "allowed_in": "Raman and infrared", "gruneisen_parameter": 1.77, "slope_cm-1_per_GPa": 9.1, "kinetic_energy_and_motion": "Mg 76%, Se 24%; stretches Mg–Se"}, {"frequency_cm-1": 288, "symmetry": "E", "allowed_in": "Raman and infrared", "gruneisen_parameter": 1.6, "slope_cm-1_per_GPa": 8.3, "kinetic_energy_and_motion": "Mg 89%; stretches Mg–Se"}, {"frequency_cm-1": 296, "symmetry": "B2", "allowed_in": "Raman and infrared", "gruneisen_parameter": 1.27, "slope_cm-1_per_GPa": 6.8, "kinetic_energy_and_motion": "Mg 90%; stretches Mg–Se"}], "bulk_modulus_GPa": 55, "percent_change_of_axes_for_1_percent_of_volume": {"a": 0.32, "c": 0.36}}, "structure": {"cell": {"a": 5.918, "c": 11.706}, "sites": [["Mg", "4d", 0, 0.5, 0.25], ["Cd", "2a", 0, 0, 0], ["Zn", "2b", 0, 0, 0.5], ["Se", "8i", 0.2359, 0.2359, 0.3755]], "relaxed_in": "r²SCAN+rVV10", "starting_structure": "a calculated one from the Alexandria database"}, "ground_state": {"method": "r²SCAN+rVV10", "program": "dft", "energy_above_hull_meV_per_atom": 20, "magnetic_order": "none"}, "notes_on_the_results": {"notes": ["A separate calculation of its harmonic spectrum, by frozen waves, found no imaginary mode at its own wavevectors."]}, "run_times": {"this_property": ["r²SCAN+rVV10 relaxation in a fixed cell, 5 runs (8 atoms, 200 k-points): from 7 s (1 step) to 11 s (2 steps) on 16 vCPUs (AMD EPYC), summing to 47 s.", "r²SCAN+rVV10 finite-difference Γ-point phonons with their ground state, 3 runs (8 atoms, 75 k-points): 35 to 43 s each on 16 vCPUs (AMD EPYC), summing to 1.9 min.", "Together these used 44 vCPU-minutes."]}}